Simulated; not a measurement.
{"fragment": "MoO2(NH)Br2", "formula": "MoHNO2Br2", "face": "β-Mo₂N(001)", "about": "Part of a network of reactions for the thermal atomic layer deposition of Mo2N on itself. The slab was cut from the crystal at rev-vdW-DF2's lattice (a = 4.244, c = 7.987 Å), and is 10.3 Å thick, with its lowest 67% of atoms held and Mo and N outermost. In rev-vdW-DF2 it had the lowest surface energy of 12 endings with the film's own formula, of 8 low-index faces that aren't polar, each in its smallest cell. In rev-vdW-DF2's tests of this slab with Cl, CO and an adatom, a finer k-mesh than the energies' moved an energy of adsorption by up to 0.03 eV (1.3%), a wider cell (where the site was the same) by 0.01 eV (0.4%), and more held layers by 0.01 eV (0.6%), where the percentages are of those energies' mean size. In rev-vdW-DF2 3.5% of the bulk crystal's phonon modes are imaginary, down to 125i cm⁻¹, so it may distort, though this slab didn't. By that functional's static energies this ending would take up more N wherever the film is stable, so a lone fragment here binds to a face that would probably be partly covered. Vibrations are taken on a rigid slab, so by the reduced mass the stretch of a bond to one of its N, other than H's, can be a quarter or more too low. The film is taken to be this form of the crystal, though it may grow in another, or be amorphous.", "method": "Plane-wave PAW DFT. rev-vdW-DF2 made the structures and vibrations, from starts that learned potentials proposed, and r²SCAN+rVV10, optB88-vdW and RPBE are single points on those structures. optB88-vdW is close kin to rev-vdW-DF2, so their agreement shows little, and RPBE has no dispersion, so it binds large fragments too weakly. A star marks what is adsorbed. Each fragment is alone in its cell on a clean face, where a film that grows is crowded and rough. Energies are electronic, with no zero-point energy unless they say so. The slab is Mo72N36, with its lowest 72 atoms held, in a cell of 1.08 nm² by 27.5 Å, with a dipole correction. Its k-mesh is 2×2 shifted for structures and 3×3 shifted for energies, which are extrapolated from a Gaussian smearing of 0.2 eV. Each energy had a search for lower electronic states. rev-vdW-DF2's also tested for a magnet, and the other methods have spin only where it found one. Free molecules and solids were relaxed in rev-vdW-DF2 too, in cells and meshes of their own, and each method has one cutoff for them and the slab. Atoms count as bonded within 1.22 times the sum of their covalent radii plus 0.1 Å, and hollows of different stacking aren't told apart. Wavenumbers are with the slab held still, so by the reduced mass the stretch of a bond to one of its atoms is too low, by up to about half where that atom is much the lighter.", "search": "The learned potential PET-MAD relaxed 112 starts, which were made by docking it at random sites. It then tried 96 changes to the lowest. Another learned potential relaxed 144 more starts. DFT relaxed 5 of the proposed structures.", "known_errors": ["Against 9 binding energies of H, O and small molecules on Ru, Rh and Ir, derived from measurements, the mean absolute error was 0.33 eV (29% of the mean size) in rev-vdW-DF2, 0.49 (43%) in r²SCAN+rVV10, 0.33 (29%) in optB88-vdW and 0.29 (25%) in RPBE. In rev-vdW-DF2, all of them were too strong. RPBE's error is mostly that of NH₃ and two alkanes, which it binds too weakly or not at all. In rev-vdW-DF2, 7 differences between them of over 0.2 eV (0.61 on average) were 25% off, and 100% had the right sign. So rev-vdW-DF2 missed our pass mark (0.2 eV and 25%, with differences under 50% off and 85% right in sign). Trends between faces are barely tested. No measured case had a halogen, a precursor or a large ligand, or was on Mo or a compound.", "In all 26 whole reactions that were checked against tabulated enthalpies (of metal halides, carbonyls and RuO₄), all four methods put the way from the gaseous precursor to the film too far uphill, by a mean 1.6 to 1.9 eV a molecule (47% to 57% of the mean size). Their spread doesn't show this error, and how it's shared among the steps is unknown.", "A random 75 early fragments were searched again, about three times as hard and from another seed. In rev-vdW-DF2 that found a state over 0.1 eV lower (3% of a mean formation energy) in 6 of them, by at most 0.8 eV. The larger ones among them had had about 50 to 65 starts on PET-MAD, where later ones have 112."], "first_starts_that_became_something_else_on_PET-MAD": {"MoO2(NH)Br* + Br*": 53, "MoO2(NH)* + 2 Br*": 33, "MoO2Br* + NH* + Br*": 4, "MoO(NH)Br* + Br* + O*": 1, "others": 2}, "formation_energy_eV": {"reaction": "Mo(solid) + 2 HBr(g) + NH3(g) + 2 H2O(g) → MoO2(NH)Br2* + 4 H2(g)", "rev-vdW-DF2": -5.59, "r²SCAN+rVV10": -5.98, "optB88-vdW": -6.06, "RPBE": -3.73, "range": "2.33 eV, 44% of their mean size (0.47 eV without RPBE)", "signs": "agree"}, "in_rev-vdW-DF2": {"bonded": "Mo to 4 Mo; Br to 1 Mo; N to 1 Mo; O to 1 Mo (×2)", "bonds_to_the_slab_Å": {"Mo1–Mo(s)": [2.87, 2.99, 3.0, 3.35], "Br3–Mo(s)": [2.59], "N4–Mo(s)": [1.96], "O6–Mo(s)": [1.93], "O7–Mo(s)": [1.93]}, "own_bonds_Å": {"Mo1–Br2": 2.48, "Mo1–Br3": 2.87, "Mo1–N4": 1.92, "N4–H5": 1.02, "Mo1–O6": 1.89, "Mo1–O7": 1.89}, "bader_charge_e": -1.79, "bader_charges_e": {"Mo1": 1.83, "Br2": -0.43, "Br3": -0.49, "N4": -1.11, "H5": 0.38, "O6": -0.98, "O7": -0.99}, "work_function_eV": {"clean": 4.15, "with_it": 5.26}, "d_band_centre_of_the_bonded_atoms_when_clean_eV": -0.3, "largest_move_of_a_slab_atom_Å": 0.18, "wavenumbers_cm-1": "34 42 70 76 89 115 124 166 231 244 283 286 430 487 497 531 567 596 661 855 3370", "poses_and_their_eV_above_it_on_the_structures_mesh": [["Mo to 4 Mo; Br to 1 Mo; N to 1 Mo; O to 1 Mo (×2)", 0.0], ["Mo to 4 Mo; Br to 1 Mo; N to 1 Mo; O to 1 Mo (×2)", 0.06], ["Mo to 2 Mo; Br to 1 Mo (×2); N to 1 Mo; O to 1 Mo", 0.19], ["Mo to 2 Mo; Br to 1 Mo (×2); N to 1 Mo; O to 1 Mo", 0.42]], "structure_Å": "Mo1 0.00 0.00 2.02; Br2 0.24 0.24 4.47; Br3 -2.02 -2.02 2.26; N4 1.36 1.34 1.80; H5 1.88 1.85 2.52; O6 -1.52 1.09 1.76; O7 1.09 -1.53 1.75; Mo(s) -1.72 -1.71 -0.30; Mo(s) 1.32 1.31 -0.16; Mo(s) -1.64 1.23 -0.17; Mo(s) 1.24 -1.65 -0.17"}, "doubts": ["Some of these results are doubtful; see the notes after them."], "notes_on_the_results": {"doubts": ["In DFT 1 of its 5 starts didn't stay whole, and the lowest of those became MoO2(NH)* + 2 Br*, so this minimum may be a high and short-lived one, whose energy is no guide to how strongly the face binds it."]}, "run_times": ["a search for a fragment's poses with the learned potential PET-MAD (115 atoms): 1,763 s on 16 vCPUs (AMD EPYC).", "relaxations with a learned potential, and not DFT (115 atoms): 27 s on one shared H100.", "rev-vdW-DF2 relaxation of a slab, 6 runs (108 to 115 atoms): 56 to 509 s each on 16 vCPUs (AMD EPYC, Intel Xeon).", "rev-vdW-DF2 single point on a slab, with a search for lower electronic states, 3 runs (108 to 115 atoms): 31 to 1,487 s each on 16 vCPUs (AMD EPYC, Intel Xeon).", "r²SCAN+rVV10 single point on a slab, with a search for lower electronic states, 2 runs (108 to 115 atoms): 227 to 251 s each on 16 vCPUs (AMD EPYC).", "optB88-vdW single point on a slab, with a search for lower electronic states, 2 runs (108 to 115 atoms): 77 to 95 s each on 16 vCPUs (AMD EPYC, Intel Xeon).", "RPBE single point on a slab, with a search for lower electronic states, 2 runs (108 to 115 atoms): 85 to 122 s each on 16 vCPUs (AMD EPYC, Intel Xeon).", "rev-vdW-DF2 force constants of an adsorbate by finite differences in the DFT code, 2 runs (115 atoms): 513 to 820 s each on 16 vCPUs (AMD EPYC, Intel Xeon)."]}